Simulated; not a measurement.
{"formula": "Na2ZnBe2O4", "space_group": "C2/m", "property": "spin–orbit splittings at the band edges", "method": {"name": "r²SCAN with spin–orbit coupling", "program": "dft", "known_error": "In our tests on 11 semiconductors with no atom heavier than tellurium, r²SCAN's split-off energies were typically 5% under the measured ones (in Carrier and Wei, arXiv:cond-mat/0403409), while its gaps are usually too narrow, and its spin splittings have had only one test against measurement (Sakano et al., arXiv:1205.3005)."}, "notes": ["The bands, and so the gap, were made self-consistent with spin–orbit coupling, with no atom moved.", "The crystal has an inversion, which with time reversal keeps every level twofold, so no band's spins are split.", "The remaining notes are on the crystal's structure and ground state.", "The gap in r²SCAN is typically 20 to 30% too narrow, by our tests."], "structure": {"cell": {"a": 11.819, "b": 2.883, "c": 5.792, "beta": 115.7}, "sites": [["Na", "4i", 0.1194, 0, 0.5342], ["Zn", "2a", 0, 0, 0], ["Be", "4i", 0.3248, 0, 0.0173], ["O", "4i", 0.2221, 0, 0.1504], ["O", "4i", 0.469, 0, 0.2125]], "relaxed_in": "r²SCAN", "starting_structure": "a calculated one from the Alexandria database"}, "values": {"r²SCAN_gap_without_the_coupling_eV": 3.09, "r²SCAN_gap_with_the_coupling_eV": 3.09, "valence_top_at": "Γ", "conduction_bottom_at": "Γ", "valence_spin_splitting_meV": 0, "valence_spin_splitting_coefficient_α_eV_Å": 0, "conduction_spin_splitting_meV": 0, "conduction_spin_splitting_coefficient_α_eV_Å": 0}, "ground_state": {"method": "r²SCAN", "program": "dft", "energy_above_hull_meV_per_atom": 64, "magnetic_order": "none"}, "notes_on_the_results": {"notes": ["Without the coupling, neither edge is a threefold level that lies clear of the other bands, so no split-off energy is given."]}, "run_times": {"this_property": ["r²SCAN+SOC single point with band energies (9 atoms, 108 k-points, with a search for the band edges over many further k-points): 6 s on 16 vCPUs (Intel Xeon)."]}}